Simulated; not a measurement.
{"formula": "CsNiBr3", "space_group": "P6_3/mmc", "property": "band gap and magnetic moments under pressure", "method": {"name": "r²SCAN+U+rVV10 (U = 2.4 eV on Ni), from cells of slightly less and more volume with the shape and atoms relaxed, at 0 K", "program": "dft", "known_error": "In our tests of r²SCAN on nine mostly stiff crystals without moments, the gap's dE/d ln V was on average 1.0 eV from the measured one and its dE/dP 7 meV per GPa, though a soft crystal's error per GPa can be many times that, and those tests say nothing of a magnet's slopes."}, "notes": ["The remaining notes are on the crystal's structure and ground state.", "In our tests on five chlorides and bromides, the gap in r²SCAN with a U was up to 1.5 eV too narrow.", "r²SCAN+U+rVV10 can choose the wrong magnetic order, or give one to a crystal that really has none."], "caution": "Some of these results are doubtful; see the notes after them.", "structure": {"cell": {"a": 7.453, "c": 6.225}, "sites": [["Cs", "2c", "1/3", "2/3", 0.25], ["Ni", "2a", 0, 0, 0], ["Br", "6h", 0.842, 0.684, 0.25]], "relaxed_in": "r²SCAN+U+rVV10 (U = 2.4 eV on Ni)", "starting_structure": "a measured one from the Crystallography Open Database"}, "values": {"gap_slope_with_pressure_meV_per_GPa": -41.6, "gap_slope_with_log_volume_eV": 0.83, "least_direct_gap_slope_with_log_volume_eV": 0.67, "log_moment_slope_with_log_volume": 0.05, "hydrostatic_bulk_modulus_GPa": 19.9}, "ground_state": {"method": "r²SCAN+U+rVV10", "program": "dft", "energy_above_hull_meV_per_atom": 0, "band_gap_eV": 2.76, "magnetic_order": "antiferromagnetic"}, "notes_on_the_results": {"notes": ["With 2% less and more volume (steps of 0.02 in ln V), and the shape and atoms relaxed, in the same magnetic order, the pressure changes by +0.42 and −0.37 GPa, which is a bulk modulus of 19.9 GPa. Each 1% of volume changes a by 0.37% and c by 0.25%.", "The r²SCAN+U+rVV10 gap changes by −17 meV when squeezed and by +16 meV when stretched, so dE/d ln V is 0.83 eV and dE/dP is −41.6 meV per GPa.", "The least direct gap changes by −14 meV when squeezed and by +13 meV when stretched, so its dE/d ln V is 0.67 eV and its dE/dP is −33.7 meV per GPa.", "The integral of the spin density's size, which is 0.39 μB per atom, changes by −0.10% when squeezed and by +0.09% when stretched, so d ln m/d ln V is 0.05.", "A slope of under 1 eV in the volume is within the method's error, so even its sign is unsure."]}, "run_times": {"this_property": ["r²SCAN+U+rVV10 relaxation in a fixed cell, 6 runs (20 atoms, 90 k-points, spin-polarised): from 19 s (1 step) to 34 s (3 steps) on 16 vCPUs (AMD EPYC), summing to 2.7 min.", "r²SCAN+U+rVV10 single point with band energies, 3 runs (20 atoms, 90 k-points, bands at 34 k-points, spin-polarised): 26 to 32 s each on 16 vCPUs (AMD EPYC), summing to 89 s.", "Together these used 67 vCPU-minutes."]}}